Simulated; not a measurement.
{"formula": "Zn5Al2S8", "space_group": "I-4m2", "property": "effective masses", "method": {"name": "r²SCAN without spin–orbit coupling or phonons, as the bare bands' conductivity masses, averaged over each edge's carriers at 300 K", "program": "The DFT code and BoltzTraP2 26.3.1", "known_error": "In our tests against HSE06 with spin–orbit coupling, r²SCAN's mean masses were 8% off for the electrons of 12 semiconductors and 13% off for the holes of nine, which were mostly too light."}, "notes": ["A carrier's mass is the harmonic mean over directions.", "The distance to the next band is the least at one k-point, among the states within 0.1 eV of the edge.", "Spin–orbit coupling splits a degenerate valence top, and can make the holes' density-of-states mass lighter.", "The remaining notes are on the crystal's structure and ground state.", "The gap in r²SCAN is typically 20 to 30% too narrow, by our tests."], "values": {"electron_mass_mₑ": 0.25, "electron_masses_by_direction_mₑ": {"in the ab plane": 0.24, "along c": 0.27}, "electron_density_of_states_mass_mₑ": 0.24, "effective_density_of_conduction_states_at_300_K_per_cm3": 3e+18, "conduction_bottom_at": "Γ", "distance_to_the_next_conduction_band_eV": 0.3, "hole_mass_mₑ": 1.6, "hole_masses_by_direction_mₑ": {"in the ab plane": 1.9, "along c": 1.2}, "hole_density_of_states_mass_mₑ": 2.9, "effective_density_of_valence_states_at_300_K_per_cm3": 1.2e+20, "valence_top_at": "Γ", "distance_to_the_next_valence_band_eV": 0.0}, "structure": {"cell": {"a": 7.563, "c": 10.525}, "sites": [["Zn", "2a", 0, 0, 0], ["Zn", "8h", 0.2377, 0.7377, 0.25], ["Al", "4f", 0, 0.5, 0.0085], ["S", "8i", 0.2446, 0, 0.6147], ["S", "8i", 0.2554, 0, 0.1247]], "relaxed_in": "r²SCAN", "starting_structure": "a calculated one, made by putting other elements into a structure from the Materials Project or the Crystallography Open Database and relaxing it with the learned potential PET-OMat"}, "ground_state": {"method": "r²SCAN", "program": "dft", "energy_above_hull_meV_per_atom": 28, "magnetic_order": "none"}, "notes_on_the_results": {"notes": ["Two bands meet at the valence top."]}, "run_times": {"this_property": ["r²SCAN single point with band energies (15 atoms, 3×3×3 k-mesh, bands at 27 k-points): 18 s on 4 vCPUs (AMD EPYC).", "r²SCAN single point with band energies, 5 runs (15 atoms, 3×3×3 k-mesh): from 17 s (bands at 92 k-points) to 27 s (bands at 320 k-points) on 16 vCPUs (AMD EPYC), summing to 1.8 min.", "BoltzTraP2, band interpolation and Boltzmann transport (15 atoms, 7 bands, 490 irreducible k-points): 10 s on 4 vCPUs (AMD EPYC).", "Together these used 30 vCPU-minutes."]}}